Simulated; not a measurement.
{"formula": "SmCuO2", "space_group": "R-3m", "property": "relaxed structure and formation energy", "method": {"name": "r²SCAN", "program": "our DFT code", "known_error": "On compounds of trivalent lanthanides with 4f in the core in our tests, it missed measured volumes by 1.5% and five formation enthalpies by 0.1 eV per atom on average. Its competing phases and elements may have used any of our builds. Put on one zero, their energies agreed within 0.13 meV per atom in nine of ten, but about one magnetic run in fifty ended in another state."}, "notes": ["A learned potential took the relaxation's first steps, and DFT finished it. No distortion of lower symmetry was looked for, except any that an order of spins or orbitals brings, so the crystal may be unstable against one.", "The hull is built from a list of measured and predicted phases of these elements, in the same method. Most of those were relaxed by a learned potential and then loosely by DFT, which in a few left the potential's cell as it was.", "The formation energy is relative to rhombohedral Sm, fcc Cu and O₂ molecules.", "Sm is calculated as trivalent, with its 4f electrons held in the core, so their moment and levels are left out. Its PAW file is pslibrary's, regenerated with an added f projector that was set by agreement with VASP.", "r²SCAN puts Cu's and Ag's filled d levels too high, so such a compound's gap is typically 0.8 to 1.5 eV too narrow, and can close."], "structure": {"cell": {"a": 3.664, "c": 17.006}, "sites": [["Sm", "3a", 0, 0, 0], ["Cu", "3b", 0, 0, 0.5], ["O", "6c", 0, 0, 0.3941]], "relaxed_in": "r²SCAN", "before_relaxation": {"source": "a measured one from the Crystallography Open Database", "space_group": "R-3m", "cell": {"a": 3.66, "c": 17.08}, "sites": [["Sm", "3a", 0, 0, 0], ["Cu", "3b", 0, 0, 0.5], ["O", "6c", 0, 0, 0.392]]}}, "values": {"formation_energy_eV_per_atom": -2.502, "energy_above_hull_meV_per_atom": 35, "band_gap_eV": 2.77, "gap_is_direct": false, "least_direct_gap_eV": 2.84, "density_g_per_cm3": 6.2, "volume_Å3_per_atom": 16.47, "magnetic_order_without_4f_moments": "none", "dimensions_of_bonding": 3, "is_polar": false, "nearest_neighbours_Å": {"Cu–O": 1.8, "Sm–O": 2.35}, "neighbours": {"Sm": "6 O at 2.35 Å [SmO₆ octahedron, angles 78 to 102°]", "Cu": "2 O at 1.80 Å (180° apart)", "O": "1 Cu at 1.80 Å and 3 Sm at 2.35 Å"}, "shortest_distances_of_other_pairs_Å": {"Sm–Cu": 3.54, "Sm–Sm": 3.66, "Cu–Cu": 3.66}, "lowest_mixture_of_other_formulas": [{"formula": "Sm2CuO4", "space_group": "I4/mmm", "share_of_atoms": 0.875, "formation_energy_eV_per_atom": -2.899, "structure_is_from": "the Materials Project"}, {"formula": "Cu", "share_of_atoms": 0.125}], "energy_above_that_mixture_meV_per_atom": 35}, "measured": ["Measured at an unlisted temperature: a = 3.660 Å and c = 17.080 Å (Haas and Kordes, Zeitschrift für Kristallographie 129, 259, 1969; COD 9008172). The relaxed volume is 0.2% smaller. In the measured cell, the relaxed fractional coordinates put every atom within 0.04 Å of its measured place.", "Measured: volume 16.51 Å³/atom (diffraction)."], "notes_on_the_results": {"notes": ["Through its 6 O, Sm shares edges with 6 Sm. That count leaves out Cu.", "Another structure of this formula, one built by analogy in space group P6_3/mmc, lies 1 meV per atom below the crystal, which counts as a tie, and has nearly the same volume.", "The relaxed crystal is itself among the listed phases, one from the Materials Project, and the Materials Project or the COD lists a sample in its space group.", "Holding 4f in the core leaves false steps in formation energy from one lanthanide to the next. In our tests against measurement, and relative to La₂O₃, the sesquioxides in plain r²SCAN are bound too weakly by 0.4 eV for each Pr, 0.25 for Nd and 0.1 for Sm, and too strongly by up to 0.1 for Tb to Er and 0.2 for Tm. Gd's and Lu's, with 4f in the valence, are 0.15 and 0.2 too weak on that scale. The steps are smaller in alloys. The energy above the hull mostly cancels these steps. r²SCAN binds monovalent Cu in oxides too weakly against divalent Cu and the metal, by about 0.1 eV for each Cu atom in our test against measurement. So it makes Cu₂O unstable against CuO and Cu, though the real one is stable. A frozen 4f shell overstates the lanthanides' contraction. In our r²SCAN tests against measured cells, insulators' volumes were typically 2% too large with Pr or Nd and 1 to 2% too small with Dy to Tm, against 0.5% too large with Y, La or Lu. Sm's empty 4f level may really lie below the conduction band, and narrow the gap.", "No moments survive from a start with parallel spins.", "The band gap is indirect, from the zone-boundary point k = (0, 0, 1.5) to the zone-boundary point k = (0.5, 0, 0.5). The least direct gap lies at the zone-boundary point k = (0.5, 0, 0.5). Here k is in the reciprocal axes of the conventional cell."]}, "run_times": {"relaxation_and_ground_state": ["Our DFT code, r²SCAN single point, 2 runs (4 atoms): 6 s (700 k-points) and 7 s (196 k-points, spin-polarised) on 4 vCPUs (AMD EPYC).", "Our DFT code, r²SCAN relaxation (4 atoms, 196 k-points, 5 steps): 7 s on 4 vCPUs (AMD EPYC).", "Our DFT code, r²SCAN single point with band energies, 2 runs (4 atoms, 196 k-points): 5 s (bands at 8 k-points) and 6 s (bands at 100 k-points) on 4 vCPUs (AMD EPYC).", "Together these used 2.1 vCPU-minutes."]}}